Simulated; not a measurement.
{"material": "ZnO with Mg on 16.7% of the cation sites, as a (0001) film at +1% biaxial strain", "wanted": "its permittivity, stiffness and piezoelectric constants", "series": ["ZnO with 8 Mg on cation sites, in a cell of 48 formula units, as a film: the strain changes", "ZnO with n Mg on cation sites, in a cell of 48 formula units, as a film at +1% strain: the number n changes"], "method": "Plane-wave PAW DFT in our DFT code, at 0 K, in a neutral periodic cell of 48 formula units, Zn40Mg8O48, with a smooth cutoff centred at 570 eV (510 in HSE06). Structures were searched with the learned potential PET-MAD, and relaxed on the forces of r²SCAN+rVV10. The cations are in one fixed quasi-random arrangement. The film is a bulk cell with no surfaces, whose plane is held at this strain from the same composition's stress-free wurtzite phase (positive is tensile). Its height is free. Values in r²SCAN, PBEsol and LDA are each relaxed again in that functional, on its own lattice. Gaps are between the last filled and the first empty level on four k-points that include Γ, after a search for lower electronic states, and HSE06's are on the r²SCAN+rVV10 structures. Optical permittivities and Born charges are by perturbation theory, on k-points that our DFT code refines. The ions' harmonic response, the stiffness and the Berry phases are by finite differences on a shifted 2×2×2 k-mesh.", "definitions": "Permittivities are relative and at fixed strain, stiffnesses are at fixed field, and piezoelectric constants are the proper ones. All are those of one domain, with no part from moving walls, hopping defects or a change of phase. Axis 3 is c, from a cation to the anion that it bonds along c, and the tensors are averaged about it. d33f = e33/C33 and e31f = e31 − e33·C13/C33 are a clamped film's, kt² = e33²/(e33² + ε₀·ε33·C33), and the sound speed is the longitudinal one at open circuit. Stiffnesses are the slopes of the stress in the strained state, and C13 is that of σ3. The effective polar frequency is that at which one vibration with all the Born charges' strength would give the ions' part of the permittivity. The shifts are means along axis 3, for a field or a strain along it, and linearity is tested only there. Coordinations are Hoppe's effective ones.", "known_errors": ["Mean errors of r²SCAN+rVV10 against measurements at room temperature, with marks that were set beforehand: undoped wurtzites' stiffness, 5% on 15 values (mark 10%); undoped wurtzites' piezoelectric constants, 17% on 6 values (mark 20%); undoped wurtzites' static permittivity, 8% on 5 values (mark 15%); d33 in wurtzite alloys other than AlScN, 57% on 4 values (mark 30%), which misses; their gain in d33, 37% on 6 changes with doping (mark 50%); wurtzites' optical permittivity, 12% on 11 values (mark 10%) and 37% on 5 changes with doping (mark 50%), which misses.", "For ZnO and its alloys alone, the sizes were off by these amounts: static permittivity +12 to +18% (2 values); constants e +9 to +43% (3 values); constants d +71 to +122% (2 values); stiffness −19 to +14% (5 values); optical permittivity +13 to +20% (7 values).", "Most alloys' measured values are films' or resonators', and laboratories differ by up to about half, so that error may not all be the method's. Strained films, GaN's piezoelectric constants and hosts other than AlN, GaN and ZnO weren't checked against measurements.", "Against denser k-meshes, in three alloys, the semilocal permittivities, stiffnesses and e33 moved by 0.2% at most, and the shears' e by under 2%.", "In 8 polar cells VASP, along our DFT code's patterns of shifts, differed on average by 12.6% in the ions' part of ε33, 1.2% in e33 and 0.3% in C33.", "In 12 nitride alloys, the standard deviation between two or three quasi-random arrangements was 0 to 8% in e33, 1 to 12% in d33f and 0 to 5% in ε33."], "phases": {"wurtzite": {"static_permittivity_33": {"r²SCAN+rVV10": 9.09, "r²SCAN": 9.19, "PBEsol": 10.08, "LDA": 9.45}, "static_permittivity_11": {"r²SCAN+rVV10": 8.07, "r²SCAN": 8.17, "PBEsol": 9.02, "LDA": 8.49}, "optical_permittivity_33": {"r²SCAN+rVV10": 4.03, "r²SCAN": 3.99, "PBEsol": 4.64, "LDA": 4.5}, "optical_permittivity_11": {"r²SCAN+rVV10": 3.99, "r²SCAN": 3.95, "PBEsol": 4.58, "LDA": 4.44}, "e33_C_per_m2": {"r²SCAN+rVV10": 1.54, "r²SCAN": 1.48, "PBEsol": 1.46, "LDA": 1.53}, "e31_C_per_m2": {"r²SCAN+rVV10": -0.6, "r²SCAN": -0.57, "PBEsol": -0.57, "LDA": -0.61}, "e15_C_per_m2": {"r²SCAN+rVV10": -0.46, "r²SCAN": -0.44, "PBEsol": -0.44, "LDA": -0.47}, "d33f_pm_per_V": {"r²SCAN+rVV10": 8.18, "r²SCAN": 7.87, "PBEsol": 7.94, "LDA": 7.61}, "e31f_C_per_m2": {"r²SCAN+rVV10": -1.51, "r²SCAN": -1.4, "PBEsol": -1.38, "LDA": -1.49}, "thickness_coupling_kt2_percent": {"r²SCAN+rVV10": 13.5, "r²SCAN": 12.5, "PBEsol": 11.5, "LDA": 12.2}, "C33_GPa": {"r²SCAN+rVV10": 188, "r²SCAN": 188, "PBEsol": 183, "LDA": 201}, "C11_GPa": {"r²SCAN+rVV10": 206, "r²SCAN": 205, "PBEsol": 197, "LDA": 214}, "C12_GPa": {"r²SCAN+rVV10": 124, "r²SCAN": 119, "PBEsol": 115, "LDA": 128}, "C13_GPa": {"r²SCAN+rVV10": 111, "r²SCAN": 106, "PBEsol": 102, "LDA": 115}, "C44_GPa": {"r²SCAN+rVV10": 42, "r²SCAN": 43, "PBEsol": 40, "LDA": 42}, "sound_speed_along_c_km_per_s": {"r²SCAN+rVV10": 6.45, "r²SCAN": 6.43, "PBEsol": 6.31, "LDA": 6.51}, "gap_eV": {"r²SCAN+rVV10": 1.63, "r²SCAN": 1.67, "PBEsol": 1.11, "LDA": 1.21, "HSE06": 2.96}, "lattice_constants_A": {"r²SCAN+rVV10": [3.264, 5.122], "r²SCAN": [3.273, 5.137], "PBEsol": [3.269, 5.143], "LDA": [3.227, 5.082]}, "what_explains_them_in_r²SCAN+rVV10": {"c_over_a": 1.569, "mean_u": 0.3868, "least_and_most_buckling_of_a_column_A": [0.58, 0.59], "volume_per_cation_site_A3": 23.63, "density_g_per_cm3": 5.238, "by_element": {"Zn": {"coordination": 4.0, "bond_A": 1.975, "bader_charge_e": 1.28, "born_charge_11_33_e": [2.06, 2.09], "shift_against_O_pm_per_MV_per_cm": 0.32, "shift_against_O_pm_per_percent_of_strain": 1.45}, "Mg": {"coordination": 4.0, "bond_A": 1.967, "bader_charge_e": 1.74, "born_charge_11_33_e": [1.9, 1.99], "shift_against_O_pm_per_MV_per_cm": 0.28, "shift_against_O_pm_per_percent_of_strain": 1.65}, "O": {"coordination": 4.0, "bond_A": 1.974, "bader_charge_e": -1.36, "born_charge_11_33_e": [-2.04, -2.08]}}, "mean_stress_in_the_plane_GPa": 2.1, "effective_polar_frequency_11_33_per_cm": [416, 381], "ions'_part_of_the_permittivity_33": {"linear": 5.06, "between fields of ±1 MV/cm": 5.06}, "with_the_ions_clamped": {"e33_C_per_m2": -0.56, "C33_GPa": 288}, "ions'_part_of_e33_C_per_m2": {"linear": 2.1, "between strains of ±0.5%": 2.1}}}}, "changes": {"from": "ZnO with Mg on 16.7% of the cation sites, as a (0001) film at 0% biaxial strain", "the wurtzite phase's static permittivity along c": {"r²SCAN+rVV10": 0.29, "r²SCAN": 0.27, "PBEsol": 0.29, "LDA": 0.28, "methods_agree_on_the_sign": "yes"}, "the wurtzite phase's e33, in C/m²": {"r²SCAN+rVV10": 0.17, "r²SCAN": 0.17, "PBEsol": 0.16, "LDA": 0.16, "methods_agree_on_the_sign": "yes"}, "the wurtzite phase's d33 with its plane clamped, in pm/V": {"r²SCAN+rVV10": 1.65, "r²SCAN": 1.6, "PBEsol": 1.56, "LDA": 1.47, "methods_agree_on_the_sign": "yes"}, "the wurtzite phase's thickness coupling kt², in %": {"r²SCAN+rVV10": 3.2, "r²SCAN": 3.0, "PBEsol": 2.8, "LDA": 2.8, "methods_agree_on_the_sign": "yes"}, "the wurtzite phase's C33, in GPa": {"r²SCAN+rVV10": -23, "r²SCAN": -22, "PBEsol": -21, "LDA": -22, "methods_agree_on_the_sign": "yes"}}, "r²SCAN+rVV10_structure_of_the_wurtzite_phase": {"cell_A": [[9.792, 0.0, 0.0], [0.0, 11.307, 0.0], [0.0, 0.0, 10.244]], "fractional_positions": {"Zn": "0.0001 0.9997 0.9991; 0.1668 0.2498 0.9994; 0.9995 0.1665 0.2496; 0.1662 0.4167 0.2497; 0.9996 0.9996 0.4995; 0.1665 0.2503 0.4995; 0.0002 0.1674 0.7494; 0.1688 0.4173 0.7495; 0.0013 0.5004 0.0001; 0.1662 0.7503 0.0002; 0.0000 0.6673 0.2494; 0.1649 0.9167 0.2499; 0.9991 0.4989 0.4999; 0.1660 0.7506 0.5001; 0.0000 0.6671 0.7489; 0.1666 0.9170 0.7497; 0.3332 0.9999 0.0014; 0.5006 0.2507 0.0002; 0.3333 0.1679 0.2501; 0.5015 0.4163 0.2515; 0.5002 0.2495 0.4996; 0.3339 0.1652 0.7500; 0.3341 0.4993 0.0031; 0.4985 0.7510 0.0008; 0.5015 0.9163 0.2504; 0.5007 0.7498 0.5008; 0.4988 0.9159 0.7501; 0.8329 0.2492 0.9996; 0.6674 0.1651 0.2502; 0.6668 0.9991 0.5012; 0.8333 0.2504 0.5004; 0.6663 0.1672 0.7497; 0.8338 0.4177 0.7514; 0.6652 0.4996 0.0012; 0.8348 0.7506 0.9999; 0.8332 0.9166 0.2498; 0.6684 0.5003 0.5011; 0.8325 0.7493 0.4998; 0.6669 0.6670 0.7511; 0.8344 0.9163 0.7500", "Mg": "0.3333 0.0000 0.4985; 0.4994 0.4163 0.7491; 0.3326 0.6687 0.2502; 0.3324 0.5001 0.4994; 0.3323 0.6661 0.7507; 0.6665 0.9999 0.9985; 0.8331 0.4159 0.2484; 0.6663 0.6672 0.2483", "O": "0.9995 0.0002 0.1926; 0.1663 0.2501 0.1928; 0.9998 0.1666 0.4432; 0.1666 0.4168 0.4434; 0.0000 0.0005 0.6930; 0.1674 0.2501 0.6934; 0.0001 0.1666 0.9428; 0.1677 0.4168 0.9434; 0.9994 0.5000 0.1935; 0.1665 0.7503 0.1933; 0.9997 0.6662 0.4434; 0.1667 0.9170 0.4433; 0.0006 0.4998 0.6935; 0.1671 0.7501 0.6938; 0.0003 0.6666 0.9425; 0.1670 0.9169 0.9432; 0.3333 0.0001 0.1953; 0.5008 0.2500 0.1937; 0.3332 0.1664 0.4434; 0.5000 0.4171 0.4458; 0.3332 0.9995 0.6908; 0.4998 0.2501 0.6934; 0.3338 0.1664 0.9437; 0.4995 0.4168 0.9416; 0.3340 0.5011 0.1967; 0.4995 0.7497 0.1941; 0.3330 0.6665 0.4429; 0.4999 0.9167 0.4440; 0.3346 0.5008 0.6916; 0.4992 0.7490 0.6944; 0.3328 0.6660 0.9435; 0.4998 0.9172 0.9436; 0.6669 0.9995 0.1907; 0.8331 0.2498 0.1932; 0.6670 0.1658 0.4437; 0.8332 0.4163 0.4409; 0.6666 0.9997 0.6951; 0.8333 0.2509 0.6936; 0.6664 0.1662 0.9432; 0.8334 0.4169 0.9452; 0.6673 0.5004 0.1943; 0.8330 0.7499 0.1934; 0.6665 0.6664 0.4410; 0.8330 0.9163 0.4432; 0.6665 0.5000 0.6946; 0.8330 0.7499 0.6931; 0.6664 0.6671 0.9453; 0.8330 0.9170 0.9432"}}, "run_times": ["one phase's search with PET-MAD, and its r²SCAN+rVV10 relaxations in our DFT code (96 atoms): 92 s on 4 vCPUs (AMD EPYC).", "one phase's search with PET-MAD, and its r²SCAN+rVV10 relaxations in our DFT code (96 atoms): 80 s on 8 vCPUs (AMD EPYC).", "one phase's r²SCAN+rVV10 relaxations in our DFT code as a clamped film, with starts and steps from PET-MAD (96 atoms): 99 s on 8 vCPUs (AMD EPYC).", "r²SCAN+rVV10 relaxations and responses to fields and strains, for 1 phase, in our DFT code (96 atoms): 103 s on one H200.", "the phases relaxed again in r²SCAN, in our DFT code, with steps from PET-MAD (96 atoms): 79 s on 8 vCPUs (AMD EPYC).", "r²SCAN relaxations and responses to fields and strains, for 1 phase, in our DFT code (96 atoms): 67 s on one H200.", "the phases relaxed again in PBEsol, in our DFT code, with steps from PET-MAD (96 atoms): 53 s on 8 vCPUs (AMD EPYC).", "PBEsol relaxations and responses to fields and strains, for 1 phase, in our DFT code (96 atoms): 81 s on one H200.", "the phases relaxed again in LDA, in our DFT code, with steps from PET-MAD (96 atoms): 78 s on 8 vCPUs (AMD EPYC).", "LDA relaxations and responses to fields and strains, for 1 phase, in our DFT code (96 atoms): 62 s on one H200.", "HSE06 single points in our DFT code, with a search for lower electronic states (96 atoms): 14 s on one H200."]}